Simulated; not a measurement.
{"formula": "Mn2Mo3O8", "space_group": "P6_3mc", "property": "the gap and the moments in a hybrid functional", "method": {"name": "a hybrid functional, starting from the crystal as relaxed in r²SCAN+U (U = 1.7 eV on Mn and 2.7 eV on Mo)", "program": "dft", "settings": {"hybrid": "r2SCAN0"}, "run_in": "r²SCAN0", "as_run": ["The DFT code calculated the crystal as relaxed in r²SCAN+U, with no atom moved and in its magnetic order, in r²SCAN0, which has 25% exact exchange at every range, with the rest of exchange and correlation from r²SCAN."], "in_general": "Bands and any moments are made self-consistent in the hybrid from the ground state's magnetic order, with atoms held and without spin–orbit coupling. The less a crystal screens, the more exact exchange it needs. In our tests against 125 nonmagnetic solids' measured gaps, HSE06 was mostly nearer where PBE0 gave under 5 eV, which averaged 0.5 too wide. PBE0 was nearer above. Beyond 6.5 eV both fell short. The DFT code gives the levels and the moments, and our own scripts find the band edges among them."}, "notes": ["The DFT code calculated the crystal as relaxed in r²SCAN+U, with no atom moved and in its magnetic order, in r²SCAN0, which has 25% exact exchange at every range, with the rest of exchange and correlation from r²SCAN."], "structure": {"cell": {"a": 5.799, "c": 10.303}, "sites": [["Mn", "2b", "1/3", "2/3", 0], ["Mn", "2b", "1/3", "2/3", 0.4381], ["Mo", "6c", 0.1453, 0.8547, 0.7021], ["O", "2a", 0, 0, 0.0637], ["O", "2b", "1/3", "2/3", 0.8031], ["O", "6c", 0.1644, 0.8356, 0.3159], ["O", "6c", 0.4876, 0.5124, 0.5929]], "relaxed_in": "r²SCAN+U (U = 1.7 eV on Mn and 2.7 eV on Mo)", "starting_structure": "a measured one from the Crystallography Open Database"}, "values": {"band_gap_by_r²SCAN0_in_eV": 3.62}, "notes_on_the_results": {"notes": ["Band gap (r²SCAN0): 3.62 eV, indirect, from K to L. The least direct gap is 3.66 eV, at M. r²SCAN+U's own gap is 1.98 eV, and direct.", "Moments in r²SCAN0: Mn1 4.09 (4.03 before), Mn2 4.23 (4.17 before) μB, with a net moment of 0.00 μB per formula unit."]}, "run_times": {"this_calculation": ["r²SCAN0 single point with band energies (26 atoms, 32 k-points, bands at 2 k-points, spin-polarised): 4.0 min on 16 vCPUs (AMD EPYC)."]}}